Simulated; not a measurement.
{"formula": "ZnSnAsP", "space_group": "R3m", "property": "electric field gradients and quadrupole couplings", "method": {"name": "r²SCAN", "program": "dft", "known_error": "In our tests on 74 crystals, 83 quadrupole couplings of various elements lay typically 10% from the measured ones, and within 25% four times in five, though small ones can be far off."}, "notes": ["The gradients are for atoms at rest. Vzz is the tensor's principal value of largest size. A coupling is the size of eQVzz/h, for the isotope's tabulated quadrupole moment Q (Stone, IAEA, INDC(NDS)-0833, 2021).", "Spin–orbit coupling is left out, which can move the gradients at and beside Sn. In our tests it moved some heavy elements' by next to nothing, and Bi's in Bi₂Se₃ by over half.", "The remaining notes are on the crystal's structure and ground state.", "The ground state's two gaps alone don't show whether spin–orbit coupling has inverted the bands."], "caution": "The crystal's structure or ground state is in some doubt; see the notes after the results.", "structure": {"cell": {"a": 4.062, "c": 20.121}, "sites": [["Zn", "3a", 0, 0, 0], ["Sn", "3a", 0, 0, 0.4767], ["As", "3a", 0, 0, 0.8699], ["P", "3a", 0, 0, 0.3538]], "relaxed_in": "r²SCAN", "starting_structure": "a calculated one from the Alexandria database"}, "values": {"sites": {"Zn": {"Vzz_1e21_V_per_m2": 8.6, "asymmetry": 0.0, "isotope": "67Zn", "quadrupole_coupling_size_MHz": 25.4, "highest_NQR_line_MHz": 7.61}, "Sn": {"Vzz_1e21_V_per_m2": -10.7, "asymmetry": 0.0}, "As": {"Vzz_1e21_V_per_m2": -7.67, "asymmetry": 0.0, "Vzz_axis": "along c (towards a neighbouring Zn)", "isotope": "75As", "quadrupole_coupling_size_MHz": 57.7, "highest_NQR_line_MHz": 28.9}, "P": {"Vzz_1e21_V_per_m2": 8.3, "asymmetry": 0.0}}}, "ground_state": {"method": "r²SCAN", "program": "dft", "energy_above_hull_meV_per_atom": 39, "magnetic_order": "none"}, "notes_on_the_results": {"notes": ["By Löwdin's projections, As's p orbital along the axis of Vzz holds 1.41 electrons, and the two across it 1.16 each on average. These counts move charge from anions to cations, so they compare only between sites with like neighbours, and to about 0.03 electron. In our tests such counts followed large changes of a gradient, but not always those of about 10%.", "The remaining notes are on the crystal's structure and ground state.", "In r²SCAN, a gap as narrow as this crystal's is often half the real one, or less."]}, "run_times": {"this_property": ["r²SCAN single point with electric field gradients (4 atoms, 500 k-points): 8 s on 4 vCPUs (AMD EPYC).", "r²SCAN single point (4 atoms, 500 k-points): 10 s on 4 vCPUs (AMD EPYC).", "Together these used 72 vCPU-seconds."]}}